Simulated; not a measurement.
{"formula": "Li2BaMg(PO4)2", "space_group": "P-3", "property": "phonon spectrum", "method": {"name": "harmonic phonons by finite displacements in r²SCAN", "program": "The DFT code for the forces and phonopy 4.13 for the interpolation, with our own scripts for the force constants and sums", "known_error": "In our tests of r²SCAN on insulators without moments, the highest optical frequency at Γ, without any longitudinal shift, was typically 1.3% from the measured one (91 crystals) and the entropy at 298 K 1.2% (62), with nine in ten within about 6 and 4%, but one soft polar mode was 30% too low."}, "notes": ["The force constants are from frozen waves at 4 distinct wavevectors, on a superlattice that is at least 10 Å across.", "The LO–TO splitting is from Born charges and ε∞ found by perturbation theory with r²SCAN.", "The optical frequencies at Γ are without the shift of the longitudinal modes.", "The sums over the modes are given whether or not the crystal survives to each temperature, and leave out anharmonicity and thermal expansion.", "An instability between the calculated wavevectors could be missed, as could a weak one to a uniform strain.", "The Debye temperature is that of a Debye spectrum with the same mean frequency, and can lie far from the usual one, which rests on the sound waves.", "The dispersion's lines are in the reciprocal axes of the conventional cell, and run from Γ up to the wave that doubles the primitive cell. A point with * is interpolated, which is least sure for the lowest branches, and can make a real mode imaginary. At ζ = 0 the longitudinal modes have their shift for that direction.", "The remaining notes are on the crystal's structure and ground state.", "The gap in r²SCAN is typically 20 to 30% too narrow, by our tests."], "values": {"has_imaginary_modes": false, "highest_frequency_cm-1": 1112, "optical_frequencies_at_gamma_cm-1": [127, 127, 170, 171, 171, 199, 199, 220, 227, 228, 251, 251, 295, 295, 300, 323, 366, 413, 413, 429, 429, 468, 468, 478, 478, 549, 585, 585, 589, 590, 590, 945, 945, 1007, 1007, 1013, 1013, 1031, 1079], "highest_longitudinal_frequency_at_gamma_cm-1": 1112, "frequencies_at_zone_boundary_cm-1": {"A": [68, 68, 118, 118, 119, 149, 158, 158, 200, 200, 205, 249, 249, 257, 281, 300, 303, 303, 330, 410, 416, 416, 424, 424, 469, 469, 476, 476, 583, 583, 587, 592, 592, 597, 946, 947, 1006, 1006, 1014, 1014, 1080, 1111], "M": [90, 94, 109, 145, 162, 174, 187, 203, 208, 213, 224, 227, 238, 245, 254, 268, 281, 287, 314, 345, 399, 408, 426, 433, 470, 473, 482, 493, 564, 576, 591, 595, 609, 616, 944, 946, 1012, 1032, 1033, 1035, 1051, 1108], "L": [91, 96, 121, 151, 159, 167, 183, 198, 204, 217, 225, 236, 241, 244, 250, 274, 282, 291, 324, 340, 393, 420, 427, 430, 462, 475, 491, 496, 558, 573, 592, 601, 604, 612, 945, 946, 1008, 1019, 1029, 1040, 1071, 1098]}, "dispersion_cm-1": {"(ζ, 0, 0)": {"ζ = 0": [0, 0, 0, 127, 142, 170, 171, 171, 199, 203, 220, 227, 228, 251, 251, 295, 300, 323, 340, 366, 413, 424, 429, 429, 468, 478, 478, 507, 549, 585, 589, 590, 590, 616, 945, 945, 1007, 1007, 1013, 1031, 1079, 1112], "ζ = 1/4*": [65, 76, 97, 135, 154, 162, 176, 198, 201, 210, 221, 231, 238, 242, 250, 272, 287, 296, 340, 351, 406, 415, 429, 439, 470, 474, 478, 497, 552, 583, 587, 595, 603, 617, 944, 945, 1008, 1018, 1025, 1038, 1060, 1112], "ζ = 1/2": [90, 94, 109, 145, 162, 174, 187, 203, 208, 213, 224, 227, 238, 245, 254, 268, 281, 287, 314, 345, 399, 408, 426, 433, 470, 473, 482, 493, 564, 576, 591, 595, 609, 616, 944, 946, 1012, 1032, 1033, 1035, 1051, 1108]}, "(ζ, ζ, 0)": {"ζ = 0": [0, 0, 0, 127, 142, 170, 171, 171, 199, 203, 220, 227, 228, 251, 251, 295, 300, 323, 340, 366, 413, 424, 429, 429, 468, 478, 478, 507, 549, 585, 589, 590, 590, 616, 945, 945, 1007, 1007, 1013, 1031, 1079, 1112], "ζ = 1/3*": [94, 94, 113, 152, 174, 174, 190, 190, 218, 219, 219, 230, 230, 232, 262, 262, 262, 317, 321, 321, 386, 414, 442, 442, 465, 465, 473, 493, 569, 569, 598, 601, 601, 615, 945, 945, 1029, 1029, 1034, 1041, 1041, 1100], "ζ = 1/2": [90, 94, 109, 145, 162, 174, 187, 203, 208, 213, 224, 227, 238, 245, 254, 268, 281, 287, 314, 345, 399, 408, 426, 433, 470, 473, 482, 493, 564, 576, 591, 595, 609, 616, 944, 946, 1012, 1032, 1033, 1035, 1051, 1108]}, "(0, 0, ζ)": {"ζ = 0": [0, 0, 0, 127, 127, 171, 171, 180, 199, 199, 220, 227, 251, 251, 289, 295, 295, 308, 323, 413, 413, 417, 429, 429, 468, 468, 478, 478, 585, 585, 589, 590, 590, 597, 945, 947, 1007, 1007, 1013, 1013, 1079, 1112], "ζ = 1/4*": [44, 44, 70, 124, 124, 165, 165, 173, 199, 199, 212, 240, 250, 250, 287, 299, 299, 302, 328, 413, 414, 414, 427, 427, 469, 469, 477, 477, 584, 584, 588, 591, 591, 597, 946, 947, 1006, 1006, 1014, 1014, 1079, 1111], "ζ = 1/2": [68, 68, 118, 118, 119, 149, 158, 158, 200, 200, 205, 249, 249, 257, 281, 300, 303, 303, 330, 410, 416, 416, 424, 424, 469, 469, 476, 476, 583, 583, 587, 592, 592, 597, 946, 947, 1006, 1006, 1014, 1014, 1080, 1111]}}, "density_of_states": {"bin_width_cm-1": 100, "percent_of_modes": [5, 13, 23, 8, 18, 10, 4, 0, 0, 5, 12, 2]}, "mean_frequency_cm-1": 465, "mean_frequency_by_element_cm-1": {"Li": 382, "Ba": 114, "Mg": 302, "P": 646, "O": 505}, "debye_temperature_of_the_mean_frequency_K": 893, "widest_gap_cm-1": 320, "branch_groups": [{"branches": 24, "range_cm-1": [0, 452], "kinetic_energy_percent": {"O": 52, "Li": 15, "Ba": 12, "Mg": 12}}, {"branches": 4, "range_cm-1": [461, 507], "kinetic_energy_percent": {"Li": 53, "O": 42}}, {"branches": 6, "range_cm-1": [547, 623], "kinetic_energy_percent": {"O": 74, "P": 19}}, {"branches": 2, "range_cm-1": [943, 947], "kinetic_energy_percent": {"O": 99}}, {"branches": 6, "range_cm-1": [1005, 1112], "kinetic_energy_percent": {"O": 56, "P": 43}}], "zero_point_energy_meV_per_atom": 86.5, "vibrational_free_energy_meV_per_atom": {"50 K": 86, "100 K": 85, "200 K": 78, "298 K": 65, "600 K": -8, "1000 K": -157}, "vibrational_entropy_J_per_K_mol_atoms": {"50 K": 0.8, "100 K": 3.4, "200 K": 10.0, "298 K": 16.0, "600 K": 29.7, "1000 K": 41.4}, "isochoric_heat_capacity_J_per_K_mol_atoms": {"50 K": 1.9, "100 K": 6.3, "200 K": 12.9, "298 K": 16.8, "600 K": 21.9, "1000 K": 23.7}, "isochoric_specific_heat_at_298_K_J_per_g_K": 0.644, "mean_on_site_force_constant_N_per_m": {"Li": 67, "Ba": 129, "Mg": 145, "P": 1021, "O": 329}, "rms_displacement_along_one_axis_at_298_K_Å": {"Li": 0.119, "Ba": 0.077, "Mg": 0.076, "P": 0.063, "O": 0.083}, "rms_displacement_along_one_axis_at_0_K_Å": {"Li": 0.086, "Ba": 0.035, "Mg": 0.051, "P": 0.039, "O": 0.056}, "rms_displacement_by_axis_at_298_K_Å": {"Li": {"c": 0.154, "perpendicular to c": 0.096}, "Ba": {"c": 0.067, "perpendicular to c": 0.081}, "Mg": {"c": 0.071, "perpendicular to c": 0.078}, "P": {"c": 0.067, "perpendicular to c": 0.062}, "O": {"c": 0.085, "perpendicular to c": 0.082}}}, "structure": {"cell": {"a": 5.04, "c": 7.069}, "sites": [["Li", "2d", "1/3", "2/3", 0.2608], ["Ba", "1a", 0, 0, 0], ["Mg", "1b", 0, 0, 0.5], ["P", "2d", "1/3", "2/3", 0.7495], ["O", "2d", "1/3", "2/3", 0.9671], ["O", "6g", 0.0615, 0.3599, 0.6795]], "relaxed_in": "r²SCAN", "starting_structure": "a calculated one from the Materials Project"}, "ground_state": {"method": "r²SCAN", "program": "dft", "energy_above_hull_meV_per_atom": 0, "magnetic_order": "none"}, "notes_on_the_results": {"notes": ["The zone's boundary is listed only where a wave doubles the cell. The softest mode there has 72% of its kinetic energy on Ba and 18% on O, and moves the atoms mostly perpendicular to c. Ba moves furthest."]}, "run_times": {"this_property": ["r²SCAN single point, 17 runs (14 atoms, 72 k-points): 9 to 17 s each on 4 vCPUs (AMD EPYC), summing to 4.2 min.", "r²SCAN single point, 52 runs (28 atoms, 36 k-points): 9 to 16 s each on 16 vCPUs, summing to 10 min.", "r²SCAN DFPT permittivity and Born charges with their ground state (14 atoms, 72 k-points, further k-points of its own for the field's response): 8 s on 16 vCPUs (AMD EPYC).", "phonopy, phonon spectrum and thermal properties from given force constants (14 atoms): 26 s on 4 vCPUs (Intel Xeon).", "phonopy, phonon density of states from given force constants (14 atoms): 11 s on 4 vCPUs (Intel Xeon).", "phonopy, phonon dispersion from given force constants (14 atoms): 1 s on 4 vCPUs (Intel Xeon).", "Together these used 3.1 vCPU-hours."]}}